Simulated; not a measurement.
{"formula": "VTe4", "space_group": "P4/nbm", "property": "altermagnetism and spin splitting", "method": {"name": "r²SCAN+rVV10", "program": "dft", "known_error": "Its classing of a given order agreed with a second analysis for all 137 antiferromagnets in our tests, so it is as sure as the calculated order and structure."}, "notes": ["The values leave out spin–orbit coupling.", "The remaining notes are on the crystal's structure and ground state.", "r²SCAN+rVV10 can give a metal moments that are too large, or that the real one lacks, and can choose the wrong order."], "caution": "The crystal's structure or ground state is in some doubt; see the notes after the results.", "values": {"is_altermagnet": false, "largest_spin_moment_within_a_sphere_μB": 1.77}, "structure": {"origin_choice": 2, "cell": {"a": 6.281, "c": 7.194}, "sites": [["V", "2a", 0.25, 0.25, 0], ["Te", "8m", 0.0892, 0.9108, 0.2293]], "relaxed_in": "r²SCAN+rVV10", "starting_structure": "a calculated one from the Alexandria database"}, "ground_state": {"method": "r²SCAN+rVV10", "program": "dft", "energy_above_hull_meV_per_atom": 112, "magnetic_order": "antiferromagnetic", "kind_of_order_is_decided_in_this_method": false}, "notes_on_the_results": {"notes": ["In the calculated order, spins are parallel out to 6.28 Å, and opposed in all of the V–V pairs at 7.19 Å and in all at 8.45 Å. The real crystal's pattern can be another.", "It isn't an altermagnet, since a translation takes one spin's atoms to the other's, which makes the two spins' bands the same at every k-point. None of the orders that were searched is one.", "The remaining notes are on the crystal's structure and ground state.", "Another structure of this formula, one built by analogy in space group P4/mcc, lies 25 meV per atom below the crystal.", "The magnetic order is undecided, since the lowest states are too close to rank with confidence."]}}